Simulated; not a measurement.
{"formula": "PuClF2", "space_group": "Cmcm", "property": "band gap", "method": {"name": "HSE06, without phonons or spin–orbit coupling", "program": "dft", "known_error": "We have no test on such magnets, and in our tests on four magnetic dioxides of actinides HSE06 missed the measured gap by 0.3 eV on average."}, "notes": ["The least direct gap is taken within one spin.", "Spin–orbit coupling, which is left out, splits a partly filled f shell, and may change this gap markedly.", "Coordinates of k are in the reciprocal axes of the conventional cell.", "The remaining notes are on the crystal's structure and ground state.", "A partly filled 5f shell has several states in r²SCAN, and a calculation can end in one that is up to 0.1 eV per atom above the lowest, with another gap and another ranking of the magnetic orders.", "r²SCAN puts the filled 5f levels of plutonium too high and the empty ones too low, so the real gap may be much wider than r²SCAN's, as it was by 1.5 to 2 eV in our tests of three dioxides.", "r²SCAN can choose the wrong magnetic order, or give one to a crystal that really has none."], "caution": "The crystal's structure or ground state is in some doubt; see the notes after the results.", "values": {"band_gap_eV": 3.38, "gap_type": "indirect", "valence_top_at": "zone-boundary point k = (0, 1, 0)", "conduction_bottom_at": "Γ", "least_direct_gap_eV": 3.46, "least_direct_gap_at": "Γ", "band_gap_with_spin_orbit_eV": null}, "structure": {"cell": {"a": 3.938, "b": 10.127, "c": 7.117}, "sites": [["Pu", "4c", 0, 0.2288, 0.25], ["Cl", "4c", 0, 0.9502, 0.25], ["F", "8f", 0, 0.3182, 0.5673]], "relaxed_in": "r²SCAN", "starting_structure": "a calculated one, made by putting other elements into a structure from the Materials Project or the Crystallography Open Database and relaxing it with the learned potential PET-OMat"}, "ground_state": {"method": "r²SCAN", "program": "dft", "energy_above_hull_meV_per_atom": 5, "band_gap_eV": 0.65, "band_gap_with_spin_orbit_eV": 0.56, "magnetic_order": "ferromagnetic", "kind_of_order_is_decided_in_this_method": false}, "notes_on_the_results": {"notes": ["Both edges belong to the majority spin.", "HSE06 with spin–orbit coupling isn't set up here for magnets. The change that the coupling makes in r²SCAN would leave a gap of 3.29 eV, but what it does to this partly filled shell there needn't hold in HSE06.", "The remaining notes are on the crystal's structure and ground state.", "The ground state's moments on plutonium are the spins alone, without the orbital moments that spin–orbit coupling brings. The real moments on plutonium, and their order, may be quite different, or they may vanish.", "The magnetic order is undecided, since the lowest states are too close to rank with confidence.", "A distortion to a lower symmetry shifts atoms by up to 0.07 Å, which is averaged out in the structure that is given."]}, "run_times": {"this_property": ["HSE06 single point with band energies, 2 runs (8 atoms, 48 k-points, bands at 6 k-points, spin-polarised): 3.0 to 3.2 min each on 16 vCPUs (Intel Xeon).", "PBEsol+U single point, 2 runs (8 atoms, 24 k-points, spin-polarised): 9 to 32 s each on 4 vCPUs (Intel Xeon).", "PBEsol+U search for the lowest filling of the orbitals (8 atoms, 24 k-points, spin-polarised, light settings): 40 s on 4 vCPUs (Intel Xeon).", "Together these used 1.8 vCPU-hours."]}}